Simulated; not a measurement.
{"formula": "Ba2B6O9(OH)4", "space_group": "P2_1", "property": "relaxed structure and ground state", "method": {"name": "PBEsol", "program": "VASP 6.6.1", "in_general": "The crystal is relaxed with density functional theory in VASP, a plane-wave PAW code, using PBEsol, a GGA functional, with spin. DFT starts from a learned potential's guess (PET-MAD or PET-OMat) where that lies near the starting structure, and from the starting structure too where the guess goes far. A few collinear magnetic orders are tried wherever a moment survives, and the relaxation keeps the starting symmetry unless such an order lowers it. All this is at 0 K, for perfectly ordered crystals, without zero-point energy, spin–orbit coupling, a Hubbard U or long-range dispersion forces. VASP gives the energies, forces and stresses, and our own optimiser moves the atoms and the cell, with the stress corrected for the finite cutoff."}, "values": {"volume_Å3_per_atom": 9.78, "density_g_per_cm3": 3.75, "formation_energy_eV_per_atom": -2.355, "band_gap_eV": 5.44, "least_direct_gap_eV": 5.44, "magnetic_order": "none"}, "structure": {"cell": {"a": 6.784, "b": 8.698, "c": 8.435, "beta": 100.87}, "sites": [["Ba", "2a", 0.1926, 0, 0.2847], ["Ba", "2a", 0.2466, 0.1417, 0.765], ["H", "2a", 0.1961, 0.8035, 0.6133], ["H", "2a", 0.3289, 0.5509, 0.7372], ["H", "2a", 0.374, 0.8381, 0.007], ["H", "2a", 0.4365, 0.2692, 0.2058], ["B", "2a", 0.0732, 0.3531, 0.0552], ["B", "2a", 0.0912, 0.3629, 0.3643], ["B", "2a", 0.1409, 0.6339, 0.0549], ["B", "2a", 0.3536, 0.5695, 0.4073], ["B", "2a", 0.3707, 0.4645, 0.963], ["B", "2a", 0.4561, 0.2926, 0.453], ["O", "2a", 0.0077, 0.5147, 0.0328], ["O", "2a", 0.0372, 0.2907, 0.2047], ["O", "2a", 0.0607, 0.774, 0.0845], ["O", "2a", 0.0903, 0.8749, 0.5632], ["O", "2a", 0.1584, 0.527, 0.3581], ["O", "2a", 0.247, 0.2698, 0.4671], ["O", "2a", 0.2686, 0.4675, 0.7916], ["O", "2a", 0.285, 0.3369, 0.0396], ["O", "2a", 0.3381, 0.6158, 0.043], ["O", "2a", 0.408, 0.7235, 0.4062], ["O", "2a", 0.4116, 0.9476, 0.0176], ["O", "2a", 0.4898, 0.7196, 0.6917], ["O", "2a", 0.4975, 0.9614, 0.5478]], "relaxed_in": "PBEsol", "starting_structure": "a measured one from the Crystallography Open Database", "before_relaxation": {"space_group": "P2_1", "cell": {"a": 6.828, "b": 8.706, "c": 8.441, "beta": 100.61}, "sites": [["Ba", "2a", 0.1963, 0, 0.2814], ["Ba", "2a", 0.2455, 0.1389, 0.7632], ["H", "2a", 0.159, 0.8218, 0.624], ["H", "2a", 0.297, 0.5288, 0.727], ["H", "2a", 0.3889, 0.854, 0.0228], ["H", "2a", 0.462, 0.2608, 0.221], ["B", "2a", 0.0717, 0.3537, 0.0576], ["B", "2a", 0.0959, 0.362, 0.3684], ["B", "2a", 0.1409, 0.6327, 0.0528], ["B", "2a", 0.3545, 0.5709, 0.4089], ["B", "2a", 0.3665, 0.4606, 0.962], ["B", "2a", 0.4591, 0.2935, 0.4518], ["O", "2a", 0.0081, 0.5165, 0.034], ["O", "2a", 0.0356, 0.294, 0.2084], ["O", "2a", 0.0648, 0.7745, 0.0808], ["O", "2a", 0.0788, 0.8725, 0.5539], ["O", "2a", 0.1614, 0.5272, 0.3617], ["O", "2a", 0.2514, 0.2695, 0.4657], ["O", "2a", 0.2666, 0.463, 0.7915], ["O", "2a", 0.2794, 0.3351, 0.0388], ["O", "2a", 0.3353, 0.6125, 0.0419], ["O", "2a", 0.4078, 0.7248, 0.4072], ["O", "2a", 0.4179, 0.9449, 0.0167], ["O", "2a", 0.4869, 0.7213, 0.6898], ["O", "2a", 0.4963, 0.963, 0.5476]]}}, "measured": ["Measured at an unlisted temperature: a = 6.828 Å, b = 8.706 Å, c = 8.441 Å and β = 100.61° (Wang et al., Inorganic Chemistry, 2012; COD 4328246). The relaxed volume is 0.9% smaller. In the measured cell, the relaxed fractional coordinates put every atom but H within 0.11 Å of its measured place, and every H within 0.33 Å. A measured place of H is often rough, above all where it was found with X-rays, which hardly see H and put it too near the atom that it is bonded to."], "notes_on_the_results": {"notes": ["Relaxed Ba₂B₆O₉(OH)₄: space group P2_1, 50 atoms in the primitive cell, 9.78 Å³ per atom, 3.75 g/cm³", "Neighbours: Ba1 has 10 O at 2.64 to 3.09 Å [1 more O at 3.71 Å]. Ba2 has 11 O at 2.75 to 3.15 Å [1 more O at 3.64 Å]. H1 has 1 O at 0.98 Å, and faces 1 O at 2.11 Å (O–H···O 158°). H2 and H3 have 1 O at 0.99 Å, and face 1 O at 1.91 to 1.98 Å (O–H···O 164 to 165°). H4 has 1 O at 1.01 Å, and faces 1 O at 1.68 Å (O–H···O 172°). B1, B2, B5 and B6 have 4 O at 1.44 to 1.51 Å. B3 and B4 have 3 O at 1.36 to 1.39 Å. O1, O3, O6 and O10 have 2 B at 1.36 to 1.51 Å (118 to 122° apart) and 2 Ba at 2.64 to 3.06 Å. O2, O5, O8 and O9 have 2 B at 1.36 to 1.51 Å (111 to 126° apart) and 1 Ba at 2.77 to 2.98 Å. O4, O7 and O11 have 1 H at 0.98 to 0.99 Å, 1 B at 1.46 to 1.48 Å and 2 Ba at 2.78 to 3.09 Å. O12 has 1 H at 1.01 Å, 1 B at 1.48 Å and 1 Ba at 2.86 Å. O13 has 2 B at 1.38 and 1.50 Å (122° apart) and 2 Ba at 2.75 and 3.15 Å. The shortest Ba–B distance is 3.28 Å.", "DFT ends in this structure both from the starting structure and from a learned potential's guess.", "Formation energy: −2.355 eV per atom, from bcc Ba (space group Im-3m), H₂ molecules, α-rhombohedral B (space group R-3m) and O₂ molecules.", "Magnetism: no moments survive from a start with parallel spins.", "Band gap (PBEsol): 5.44 eV, direct, at Γ."]}, "run_times": {"this_calculation": ["The learned potential PET-MAD, first guess at the structure, which DFT may not use (50 atoms): 26 s on 4 vCPUs (AMD EPYC).", "VASP, PBEsol single point, 3 runs (50 atoms): from 2.0 min (12 k-points, spin-polarised, light settings) to 5.1 min (40 k-points) on 32 vCPUs (AMD EPYC), summing to 9.4 min.", "The learned potential PET-OMat, finite-difference Hessian to precondition DFT's relaxation, 2 runs (50 atoms): 24 to 25 s each on 4 vCPUs (Intel Xeon).", "VASP, PBEsol relaxation, 2 runs (50 atoms): 9.8 min (12 k-points, 6 steps) and 24 min (8 k-points, 15 steps) on 32 vCPUs (AMD EPYC).", "VASP, PBEsol single point with band energies (50 atoms, 24 k-points, bands at 75 k-points): 8.3 min on 32 vCPUs (AMD EPYC).", "Together these used 27 vCPU-hours."]}}